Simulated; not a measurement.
{"material": "amorphous Mg₀.₆Al₀.₄O₁.₂ on monolayer MoS₂", "family": "amorphous insulators on monolayer channels", "design": {"channel": "MoS2", "host": "Mg", "guest": "Al", "share": 0.4, "nitrogen": 0}, "what": "band alignment of amorphous Mg₀.₆Al₀.₄O₁.₂ and monolayer MoS₂, as the mean of 16 stacks", "method": "A stack is periodic, with one perfect trigonal prismatic sheet of 12 formula units between the two faces of a film of the insulator. The film was melted and quenched alone by the learned potential PET-MAD, with every mass set to 25 u, and four hydrogens on each face, which extra anions balance (two H₂O in an oxide). Restraints kept it within 21 Å, the anions apart, and each hydrogen on an anion near its face. That potential, with D3's dispersion, laid the sheet on the film and set the stack's height. Then r²SCAN+rVV10 relaxed its atoms for up to about eight steps at Γ, and r²SCAN at one other k-point lined up the sheet and the film's middle by the potentials at their atoms. The insulator's edges are medians over 6 cells of the glass alone, which PET-MAD quenched and r²SCAN relaxed. They are from PBE0 with 1/ε∞ of exact exchange, in one snapshot of PET-MAD's zero-point and 300 K vibrations. The sheet is cut from the 2H crystal, as r²SCAN+rVV10 relaxes that. Its edges are the free sheet's in HSE06, each moved as spin–orbit coupling moves r²SCAN's. The code is our DFT code, but for the crystal, the spin–orbit shifts and the glass's ε∞, which are VASP's. The optical permittivity is from r²SCAN in VASP.", "check_against_measurements": {"summary": "This method failed its check, against 20 barriers for holes by photoemission on MoS₂ and WS₂ of one or more layers. A change of insulator was 1.31 eV off (root mean square), where 0.5 was allowed and predicting no change gives 1.28. The values were 1.0 eV off, and the worst, one each of TiO₂ and ZnO, 2.5 eV. Three changes of channel on silica were 0.95 eV off, against 0.57. Six conduction edges by internal photoemission were from 0.4 eV too low to 1.4 eV too high. These figures are from before hydrogen was tethered to the anions in the melt. The channel's gap, which the barrier for electrons subtracts, is unchecked, as are the density, the permittivity and the bonds.", "properties": {}}, "caveats": ["The barriers rest on the dipoles of the film's faces, which the potential and the assumed amount of hydrogen set, and the standard errors leave that out. The potential feels no long-range field, and nothing keeps a film unpolarised. So a stack's barriers are for the film's middle, between faces whose own can differ by 2 eV. An insulator that is grown on a sheet may meet it quite differently, and its screening of the sheet's gap isn't included.", "A stack has a gap if r²SCAN gives it over 0.3 eV at its one k-point. The others are averaged in, and the mean is unsound if they are the majority.", "By our own rule, a cell is partly crystallised if its cations' strongest Bragg peak is over half a perfect crystal's. Glassy ones have 0.15 to 0.4 of it, and some lie between.", "The hybrid's gaps of these glasses can miss those of real films by about 2 eV either way. Silica's is 9.9 eV against a measured 8.9 (Afanas'ev and Stesmans, 2000).", "The quick quench leaves defects in some films, such as molecules of water, or silicon with under four anions."], "percent_of_stacks_with_a_gap": 100.0, "channel_gap_ev": 2.088, "values": {"electron_barrier_ev": 2.762, "hole_barrier_ev": 1.548, "insulator_gap_ev": 6.399, "density_g_cm3": 2.823, "optical_permittivity": 2.707}, "standard_errors_of_sampling": {"electron_barrier_ev": 0.108, "hole_barrier_ev": 0.137, "insulator_gap_ev": 0.098, "density_g_cm3": 0.026, "optical_permittivity": 0.017}, "standard_deviation_between_stacks_ev": 0.405, "with_the_glass_edges_from": {"r2scan": {"electron_barrier_ev": 2.017, "hole_barrier_ev": -0.37}, "hse06": {"electron_barrier_ev": 2.208, "hole_barrier_ev": 0.469}, "dielectric_dependent_pbe0_at_rest": {"electron_barrier_ev": 2.87, "hole_barrier_ev": 1.715}}, "partly_crystallised_but_counted_with_the_rest": {"stacks": "0 of 16", "cells_of_the_glass": "0 of 6"}, "estimate_for_four_sheets": {"how": "No such stack was calculated. Four free sheets' edges are placed by the potentials at their outermost sheet's atoms, in the monolayer's line-up. They are from a 6×6 k-mesh, which can widen the gap by about 0.1 eV.", "electron_barrier_ev": 2.77, "hole_barrier_ev": 2.088, "channel_gap_ev": 1.541}, "definitions": "The barrier for holes is the channel's valence edge less the insulator's, and that for electrons is the insulator's conduction edge less the channel's. By our own rule, the glass's valence edge passes over one filled level for every 20 anions, which in oxides usually puts it 0.2 to 0.7 eV under the highest, and with nitrogen can put it further. Its conduction edge passes over up to as many empty levels that are spread over fewer than ten atoms.", "run_times": ["r²SCAN and HSE06 on the channel in our DFT code, 2 runs (3 to 12 atoms): 8 to 30 s each on 16 vCPUs (AMD EPYC, Intel Xeon).", "melt, quench and vibrations of the glass with PET-MAD, 6 runs (132 atoms): 1,480 to 3,333 s each on 4 vCPUs (AMD EPYC, Intel Xeon).", "r²SCAN relaxation of the glass in our DFT code, 6 runs (132 atoms): 103 to 296 s each on 16 vCPUs (AMD EPYC).", "levels of the glass in our DFT code, once with HSE06 and twice with dielectric-dependent PBE0, 6 runs (132 atoms): 271 to 443 s each on 16 vCPUs (AMD EPYC).", "melt and quench of the film with PET-MAD, 16 runs (155 atoms): 2,309 to 3,369 s each on 4 vCPUs (AMD EPYC).", "relaxation of the sheet on the film with PET-MAD and D3, 16 runs (191 atoms): 580 to 854 s each on 4 vCPUs (AMD EPYC).", "r²SCAN+rVV10 relaxation of the stack in our DFT code, 16 runs (191 atoms): 63 to 221 s each on 16 vCPUs (AMD EPYC, Intel Xeon)."]}